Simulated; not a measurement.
{"formula": "PbC12N4H10Cl2", "space_group": "P-1", "property": "Seebeck coefficient against doping and temperature", "of": {"carriers": "holes"}, "method": {"name": "Boltzmann equation at a constant relaxation time, on r²SCAN's bands with spin–orbit coupling and without rVV10", "program": "The DFT code and BoltzTraP2 26.3.1", "known_error": "In our only tests with gaps over 1 eV in r²SCAN, on three oxides and TiCoSb, whose gaps reach 2.2 eV, it fell short of all 14 measured coefficients, typically by a third. Our checks add no k-points between the lines that a note describes, so a value can occasionally be off by several times what they show, above all where many bands cross near an edge, as in a supercell."}, "notes": ["Each mass is that of one parabolic band with as many holes and the same conductivity or Seebeck coefficient.", "The values without an axis are for grains of all orientations side by side. In so low a symmetry the axes are the conductivity's principal ones, which are found anew at each doping and temperature.", "While one sign of carrier conducts, the coefficient depends on how the relaxation time changes with energy, and not on its length. The second set of values has scattering in proportion to the density of states, which in doped crystals missed measurements by more, nearly always falling short, and sometimes had the wrong sign.", "The highest power factor is sought among the dopings of 10¹⁷ to 10²¹ per cm³ that give the coefficient the carriers' own sign, and leave the Fermi level within 0.5 eV of the gap.", "Doping only moves the Fermi level in the static crystal's bands, which is crude at 10²¹ per cm³. Phonon drag and polarons are left out, and whether the crystal can be so doped or so heated isn't calculated.", "The remaining notes are on the crystal's structure and ground state.", "Without spin–orbit coupling, the gap in r²SCAN+rVV10 of a halide of Tl or Pb is typically about 10% too narrow."], "structure": {"cell": {"a": 4.014, "b": 8.847, "c": 10.913, "alpha": 110.56, "beta": 94.69, "gamma": 90.06}, "sites": [["Pb", "1a", 0, 0, 0], ["C", "2i", 0.0352, 0.4098, 0.803], ["C", "2i", 0.0889, 0.3062, 0.8722], ["C", "2i", 0.1731, 0.6421, 0.3138], ["C", "2i", 0.243, 0.5303, 0.383], ["C", "2i", 0.2426, 0.8948, 0.2823], ["C", "2i", 0.312, 0.7992, 0.3574], ["N", "2i", 0.0476, 0.8429, 0.1688], ["N", "2i", 0.4836, 0.5612, 0.4743], ["H", "2i", 0.0927, 0.4183, 0.3524], ["H", "2i", 0.1519, 0.5298, 0.8387], ["H", "2i", 0.2478, 0.3424, 0.964], ["H", "2i", 0.3485, 0.0167, 0.3112], ["H", "2i", 0.475, 0.8431, 0.4476], ["Cl", "2i", 0.4677, 0.7859, 0.8453]], "relaxed_in": "r²SCAN+rVV10", "starting_structure": "a measured one from the Crystallography Open Database"}, "values": {"net_doping_per_cm3": [1e+18, 1e+19, 1e+20, 1e+21], "seebeck_coefficient_microvolt_per_K": {"300 K": [698, 499, 301, 103], "600 K": [735, 537, 338, 132], "900 K": [752, 554, 354, 149]}, "seebeck_coefficient_with_scattering_by_density_of_states_microvolt_per_K": {"300 K": [669, 471, 275, 96], "600 K": [740, 541, 343, 150], "900 K": [771, 573, 374, 176]}, "seebeck_coefficient_by_axis_microvolt_per_K": {"best conducting": {"300 K": [698, 499, 301, 99], "600 K": [731, 533, 334, 127], "900 K": [748, 549, 350, 144]}, "second": {"300 K": [692, 493, 296, 102], "600 K": [734, 535, 336, 132], "900 K": [752, 553, 354, 149]}, "third": {"300 K": [710, 511, 313, 116], "600 K": [748, 549, 350, 144], "900 K": [763, 564, 365, 158]}}, "conductivity_over_relaxation_time_1e18_per_ohm_m_s": {"300 K": [0.0071, 0.071, 0.7, 5.8], "600 K": [0.0049, 0.049, 0.48, 4.1], "900 K": [0.0036, 0.036, 0.36, 3.1]}, "conductivity_over_relaxation_time_by_axis_1e18_per_ohm_m_s": {"best conducting": {"300 K": [0.011, 0.11, 1.1, 9.1], "600 K": [0.0074, 0.074, 0.73, 6.1], "900 K": [0.0054, 0.054, 0.53, 4.6]}, "second": {"300 K": [0.0068, 0.068, 0.67, 5.3], "600 K": [0.0045, 0.045, 0.45, 3.8], "900 K": [0.0034, 0.034, 0.33, 2.9]}, "third": {"300 K": [0.0035, 0.035, 0.34, 3.0], "600 K": [0.0026, 0.026, 0.26, 2.3], "900 K": [0.0021, 0.021, 0.21, 1.8]}}, "undoped_seebeck_coefficient_microvolt_per_K": {"900 K": -95}, "undoped_seebeck_coefficient_with_scattering_by_density_of_states_microvolt_per_K": {"900 K": null}, "undoped_seebeck_coefficient_by_axis_microvolt_per_K": {"best conducting": {"900 K": -622}, "second": {"900 K": 444}, "third": {"900 K": 275}}, "undoped_conductivity_over_relaxation_time_1e18_per_ohm_m_s": {"900 K": 3e-05}, "undoped_conductivity_over_relaxation_time_by_axis_1e18_per_ohm_m_s": {"best conducting": {"900 K": 4.2e-05}, "second": {"900 K": 2.5e-05}, "third": {"900 K": 2.3e-05}}, "undoped_carriers_of_each_sign_per_cm3": {"900 K": 3700000000000000.0}, "fermi_level_below_the_valence_band_top_eV": {"300 K": [-0.15, -0.09, -0.03, 0.04], "600 K": [-0.36, -0.24, -0.12, 0.02], "900 K": [-0.58, -0.4, -0.22, -0.02]}, "conductivity_mass_in_electron_masses": {"300 K": [3.9, 3.9, 4.0, 4.8], "600 K": [5.8, 5.8, 5.9, 6.9], "900 K": [7.8, 7.8, 7.9, 9.2]}, "seebeck_mass_in_electron_masses": {"300 K": [4.9, 4.9, 4.8, 3.7], "600 K": [3.2, 3.2, 3.2, 2.5], "900 K": [2.5, 2.5, 2.4, 2.0]}, "highest_power_factor_over_relaxation_time_1e10_W_per_m_K2_s": {"300 K": 8.8, "600 K": 8.6, "900 K": 7.6}, "doping_at_that_power_factor_per_cm3": {"300 K": 4e+20, "600 K": 5e+20, "900 K": 6e+20}, "seebeck_coefficient_at_that_power_factor_microvolt_per_K": {"300 K": 186, "600 K": 199, "900 K": 198}, "gap_of_these_bands_eV": 1.99}, "ground_state": {"method": "r²SCAN+rVV10", "program": "dft", "energy_above_hull_meV_per_atom": 258, "magnetic_order": "none"}, "notes_on_the_results": {"notes": ["The bands have a gap of 1.99 eV, against a gap of 2.01 eV without spin–orbit coupling.", "Within 0.3 eV of their top, the valence bands have maxima at a point near k = (0.15, 0.27, −0.25) (2 valleys) and at the zone-boundary point k = (0.5, 0, 0) (one valley, 0.30 eV lower). Here k is in the reciprocal axes of the conventional cell. Valleys with a barrier of under 15 meV between them count as one. Where two bands cross, the interpolation can make the crossing look like a valley.", "The sums count the calculated bands' states within 1.2 eV of the band edges, with BoltzTraP2's limit on the Fermi function's argument (fd._FD_XMAX) set to 60. For the second set, our script finds the mean squared velocity at each energy in bins of 0.005 meV, on up to eight randomly shifted k-meshes.", "BoltzTraP2 interpolated the bands from 650 k-points that symmetry leaves distinct, and misses further points near the edges by about 1 meV. The crystal's lattice planes lie up to 10.2 Å apart, so each k-point near a band edge was put on a line of 12 across the zone, at right angles to those planes. As a check, the sums were repeated with lines of half as many, and with a Fourier series that is smoother from one line to the next, each time with other random shifts. That changes the given tables of Seebeck coefficients and conductivities by 4% or less, with a coefficient's size taken as at least 86 μV/K and at most 500. Any that it changes by over 5%, or doesn't give, is null, as is an axis's coefficient wherever its conductivity is. So is any mass or power factor that rests on one, or itself changes by over 10%, or whose best doping isn't settled.", "The undoped values hang on the gap, and the coefficient above all on the assumption that electrons and holes have the same relaxation time. At 900 K they hold only for a perfect crystal, since a real one's defects can outnumber so few carriers. At 300 and 600 K so few carriers cross the gap that they aren't given."]}, "run_times": {"this_property": ["r²SCAN single point, 2 runs (29 atoms): 6 s (30 k-points) and 17 s (120 k-points) on 16 vCPUs (AMD EPYC).", "r²SCAN single point with band energies, 3 runs (29 atoms, 30 k-points): from 7 s (bands at 15 k-points) to 19 s (bands at 108 k-points) on 16 vCPUs (AMD EPYC), summing to 35 s.", "r²SCAN+SOC single point with band energies, 2 runs (29 atoms, 30 k-points): 29 s (bands at 61 k-points) and 68 s (bands at 192 k-points) on 16 vCPUs (AMD EPYC).", "r²SCAN+SOC single point with band energies, 2 runs (29 atoms, 30 k-points): 2.8 min (bands at 220 k-points) and 2.8 min (bands at 219 k-points) on 16 vCPUs (Intel Xeon).", "BoltzTraP2, band interpolation and Boltzmann transport, 3 runs (29 atoms, 5 bands): from 9 s (326 irreducible k-points) to 14 s (650 irreducible k-points) on 4 vCPUs (AMD EPYC), summing to 36 s.", "BoltzTraP2, band interpolation and search for valleys (29 atoms, 5 bands, 217 irreducible k-points): 2 s on 4 vCPUs (Intel Xeon).", "Together these used 2.2 vCPU-hours."]}}